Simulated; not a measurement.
{"formula": "Ca5Pt2Ge", "space_group": "I4/mcm", "property": "Bader charges", "method": {"name": "r²SCAN, with Bader's analysis of the density", "program": "our DFT code", "known_error": "In our tests on over 100 crystals, our DFT code's and VASP's mean charges of an element differed by 0.01 e in the median, and by about 0.3 e at most, in perchlorates, where our DFT code's match a calculation with all the electrons."}, "notes": ["A Bader charge is not an oxidation state: in a salt it's usually smaller, and in an alloy it also counts how the atoms share the space.", "Our own script averages the atoms' charges, and gives any maximum of the density on a bond between two like atoms of a non-metal or metalloid to those atoms.", "Electrons between the atoms, as in an electride, count as an atom's unless the density has a maximum there.", "The values leave out spin–orbit coupling."], "values": {"mean_charges_e": {"Ca": 1.3, "Pt": -1.99, "Ge": -2.52}, "mean_basin_volumes_Å3": {"Ca": 16.1, "Pt": 37.8, "Ge": 52.9}}, "structure": {"cell": {"a": 7.681, "c": 14.179}, "sites": [["Ca", "4c", 0, 0, 0], ["Ca", "16l", 0.1738, 0.6738, 0.1394], ["Pt", "8h", 0.3759, 0.8759, 0], ["Ge", "4a", 0, 0, 0.25]], "relaxed_in": "r²SCAN", "starting_structure": "a calculated one from the Alexandria database"}, "ground_state": {"method": "r²SCAN", "program": "our DFT code", "energy_above_hull_meV_per_atom": 10, "magnetic_order": "none"}, "run_times": {"this_property": ["Our DFT code, r²SCAN single point with Bader charges (16 atoms, 245 k-points, spin-polarised): 45 s on 16 vCPUs (AMD EPYC)."]}}